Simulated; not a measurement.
{"formula": "Mg3Au", "space_group": "P-3c1", "property": "relaxed structure and formation energy", "method": {"name": "r²SCAN", "program": "our DFT code", "known_error": "On alloys and other crystals with few anions or none in our tests, it missed measured formation enthalpies by 0.05 eV per atom and volumes by 1.5% on average. Its competing phases and elements may have used one too. Put on one zero, their energies agreed within 0.13 meV per atom in nine of ten, but about one magnetic run in fifty ended in another state."}, "notes": ["A learned potential took the relaxation's first steps, and DFT finished it. No distortion of lower symmetry was looked for, except any that an order of spins or orbitals brings, so the crystal may be unstable against one.", "The values with spin–orbit coupling rest on a further run, with no atom moved. All the others leave it out. In our tests on six compounds, our DFT code and VASP differed by 0.01 eV per atom on average in the coupling's effect on the formation energy.", "The hull is built from a list of measured and predicted phases of these elements, in the same method. Most of those were relaxed by a learned potential and then loosely by DFT, which in a few left the potential's cell as it was.", "In our tests the cohesive energies of 22 transition metals missed by 0.4 eV per atom on average, and a compound carries its elements' errors in proportion.", "The states at the Fermi level are averaged over about 0.1 eV.", "A label such as Mg1 counts that element's sites, in the structure's order.", "The formation energy is relative to hcp Mg and fcc Au."], "values": {"formation_energy_eV_per_atom": -0.434, "energy_above_hull_meV_per_atom": 0, "cohesive_energy_eV_per_atom": 2.57, "band_gap_eV": 0.0, "states_at_fermi_level_per_eV_per_atom": 0.28, "unenhanced_sommerfeld_coefficient_mJ_per_K2_per_mol_of_atoms": 0.66, "density_g_per_cm3": 5.63, "volume_Å3_per_atom": 19.89, "magnetic_order": "none", "formation_energy_with_spin_orbit_eV_per_atom": -0.455, "band_gap_with_spin_orbit_eV": 0.0, "states_at_fermi_level_with_spin_orbit_per_eV_per_atom": 0.27, "dimensions_of_bonding": 3, "is_polar": false, "nearest_neighbours_Å": {"Mg–Au": 2.72}, "neighbours": {"Mg1": "3 Au at 2.73 Å and 6 Mg at 3.12 Å", "Mg2": "3 Au at 2.72 Å and 9 Mg (3 at 3.09, 3 at 3.13 and 3 at 3.24 Å) [distorted icosahedron]", "Mg3": "4 Au (3 at 2.81 to 3.00 and 1 at 3.39 Å) and 8 Mg at 3.00 to 3.24 Å", "Au": "11 Mg (9 at 2.72 to 3.00 and 2 at 3.39 Å)"}, "lowest_mixture_of_other_formulas": [{"formula": "Mg5Au2", "space_group": "Ibam", "share_of_atoms": 0.875, "formation_energy_eV_per_atom": -0.454, "structure_is_from": "Alexandria"}, {"formula": "Mg", "share_of_atoms": 0.125}], "energy_above_that_mixture_meV_per_atom": -37}, "measured": ["Measured at an unlisted temperature: a = 8.072 Å and c = 8.488 Å (Philips Journal of Research 39, 275, 1984; COD 1510235). The relaxed volume is 0.3% smaller. In the measured cell, the relaxed fractional coordinates put every atom within 0.07 Å of its measured place.", "Measured: volume 19.96 Å³/atom (diffraction).", "Measured: volume 19.73 Å³/atom (diffraction)."], "structure": {"cell": {"a": 8.058, "c": 8.49}, "sites": [["Mg", "2a", 0, 0, 0.25], ["Mg", "4d", "1/3", "2/3", 0.1848], ["Mg", "12g", 0.0536, 0.3662, 0.4216], ["Au", "6f", 0.661, 0, 0.25]], "relaxed_in": "r²SCAN", "before_relaxation": {"source": "a measured one from the Crystallography Open Database", "space_group": "P-3c1", "cell": {"a": 8.072, "c": 8.488}, "sites": [["Mg", "2a", 0, 0, 0.25], ["Mg", "4d", "1/3", "2/3", 0.193], ["Mg", "12g", 0.056, 0.365, 0.42], ["Au", "6f", 0.659, 0, 0.25]]}}, "notes_on_the_results": {"notes": ["Another structure of this formula, one from the Materials Project in space group P6_3cm, is level with the crystal, and has nearly the same volume.", "The relaxed crystal is itself among the listed phases, one from the Materials Project, and the Materials Project or the COD lists a sample in its space group.", "No moments survive from a start with parallel spins."]}, "run_times": {"relaxation_and_ground_state": ["Our DFT code, r²SCAN single point, 2 runs (24 atoms): 22 s (100 k-points, light settings) and 36 s (3×3×3 k-mesh, spin-polarised) on 4 vCPUs (AMD EPYC).", "Our DFT code, r²SCAN single point, 2 runs (24 atoms): 8 s (180 k-points) and 13 s (100 k-points, spin-polarised, light settings) on 16 vCPUs (AMD EPYC).", "Our DFT code, r²SCAN relaxation, 2 runs (24 atoms): 14 s (5×5×5 k-mesh, 5 steps) and 19 s (180 k-points, 4 steps) on 16 vCPUs (AMD EPYC).", "Our DFT code, r²SCAN single point with band energies (24 atoms, 5×5×5 k-mesh, bands at 74 k-points): 22 s on 16 vCPUs (AMD EPYC).", "Our DFT code, r²SCAN single point with density of states (24 atoms, 4×4×4 k-mesh, 8×8×8 k-mesh for the density of states): 15 s on 16 vCPUs (AMD EPYC).", "Our DFT code, r²SCAN+SOC single point with density of states (24 atoms, 4×4×4 k-mesh, 8×8×8 k-mesh for the density of states): 62 s on 16 vCPUs (AMD EPYC).", "Together these used 45 vCPU-minutes."]}}